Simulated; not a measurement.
{"formula": "BaNp2F8", "space_group": "C2/m", "property": "Bader charges", "method": {"name": "r²SCAN+U (U = 1 eV on Np), with Bader's analysis of the density", "program": "our DFT code", "known_error": "In our tests on over 100 crystals, our DFT code's and VASP's mean charges of an element differed by 0.01 e in the median, and by about 0.3 e at most, in perchlorates, where our DFT code's match a calculation with all the electrons."}, "notes": ["A Bader charge is not an oxidation state: in a salt it's usually smaller, and in an alloy it also counts how the atoms share the space.", "Our own script averages the atoms' charges, and gives any maximum of the density on a bond between two like atoms of a non-metal or metalloid to those atoms.", "The values leave out spin–orbit coupling.", "The remaining notes are on the crystal's structure and ground state.", "The ground state's moments on neptunium are the spins alone, without the orbital moments that spin–orbit coupling brings. The real moments on neptunium, and their order, may be quite different, or they may vanish.", "With spin–orbit coupling a gap in r²SCAN+U is usually too narrow, so it needn't be nearer the real one than the gap without.", "r²SCAN+U can choose the wrong magnetic order, or give one to a crystal that really has none."], "values": {"mean_charges_e": {"Ba": 1.76, "Np": 2.37, "F": -0.81}, "mean_basin_volumes_Å3": {"Ba": 23.6, "Np": 18.0, "F": 14.2}}, "structure": {"cell": {"a": 7.294, "b": 10.986, "c": 4.411, "beta": 101.62}, "sites": [["Ba", "2a", 0, 0, 0], ["Np", "4h", 0, 0.3235, 0.5], ["F", "4g", 0, 0.2445, 0], ["F", "4i", 0.3761, 0, 0.2076], ["F", "8j", 0.187, 0.1372, 0.5723]], "relaxed_in": "r²SCAN+U (U = 1 eV on Np)", "starting_structure": "a calculated one from the Alexandria database"}, "ground_state": {"method": "r²SCAN+U", "program": "our DFT code", "energy_above_hull_meV_per_atom": 33, "magnetic_order": "antiferromagnetic"}, "run_times": {"this_property": ["Our DFT code, r²SCAN+U single point with Bader charges (22 atoms, 120 k-points, spin-polarised): 83 s on 16 vCPUs (Intel Xeon)."]}}